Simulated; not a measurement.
{"fragment": "Ir(CH2CHCH2)(CO)3", "formula": "IrC6H5O3", "covered_by": "H*, 10 in the cell, or 5.5 a nm²", "face": "Ir(211)", "about": "Part of a network of reactions for the thermal atomic layer deposition of Ir on itself. The slab was cut from the crystal at rev-vdW-DF2's lattice (a = 3.859 Å), and is 8.5 Å thick, with its lowest 50% of atoms held. It has (111) terraces three atoms wide, between (100) steps. In rev-vdW-DF2's tests of this slab with Cl, CO and an adatom, a finer k-mesh than the energies' moved an energy of adsorption by up to 0.008 eV (0.4%), a wider cell (where the site was the same) by 0.009 eV (0.5%), and more held layers by 0.02 eV (1.2%), where the percentages are of those energies' mean size.", "method": "Plane-wave PAW DFT in our DFT code. rev-vdW-DF2 made the structures and vibrations, from starts that learned potentials proposed, and r²SCAN+rVV10, optB88-vdW and RPBE are single points on those structures. optB88-vdW is close kin to rev-vdW-DF2, so their agreement shows little. RPBE has no dispersion, so it binds large fragments too weakly, to the slab and to each other. A star marks what is adsorbed. Energies are electronic, with no zero-point energy unless they say so. PET-MAD ran with D3 dispersion. The slab is Ir120, with its lowest 60 atoms held, in a cell of 1.82 nm² by 27.5 Å, with a dipole correction. Its k-mesh is 2×2 shifted for structures and 2×2 shifted for energies, which are extrapolated from a Gaussian smearing of 0.2 eV. Each energy had a search for lower electronic states. rev-vdW-DF2's also tested for a magnet, and the other methods have spin only where it found one. In a bond or a structure the slab's atoms are marked (s) and the layer's (l), and z is from the slab's highest atom under the layer alone. Atoms count as bonded within 1.22 times the sum of their covalent radii plus 0.1 Å, and hollows of different stacking aren't told apart. Wavenumbers are with the slab held still, so by the reduced mass the stretch of a bond to one of its atoms is too low, by up to about half where that atom is much the lighter. The layer is held still too, so the stretch of a heavy atom's bond to one of its light atoms can be several times too low. The layer's copies are spectators, and whatever the equation names is added to them. Every structure has that same count, which stay whole on the slab but are arranged anew, and its energy is taken against the layer alone, as its own search arranged it, which needn't be the lowest way. What is added can squeeze the spectators into the rest of a small cell, which can cost more than on a wide face at this coverage. Only a metal atom that is added, bare or in a complex, may bond to spectators, and not if one of its ligands is their like. Any other bond to one counts as another species, and so as another step. Whether such a layer would form, or last at a process's temperature, isn't tested here.", "the_layer_alone_in_rev-vdW-DF2": {"copies_by_their_bonds": {"H to 2 Ir": 10}}, "known_errors": ["Against 9 binding energies of H, O and small molecules on Ru, Rh and Ir, derived from measurements, the mean absolute error was 0.33 eV (29% of the mean size) in rev-vdW-DF2, 0.49 (43%) in r²SCAN+rVV10, 0.33 (29%) in optB88-vdW and 0.29 (25%) in RPBE. In rev-vdW-DF2, all of them were too strong. RPBE's error is mostly that of NH₃ and two alkanes, which it binds too weakly or not at all. In rev-vdW-DF2, 7 differences between them of over 0.2 eV (0.61 on average) were 25% off, and 100% had the right sign. So rev-vdW-DF2 missed our pass mark (0.2 eV and 25%, with differences under 50% off and 85% right in sign). Trends between faces are barely tested. No measured case had a halogen, a precursor or a large ligand, or was on Mo or a compound.", "In all 26 whole reactions that were checked against tabulated enthalpies (of metal halides, carbonyls and RuO₄), all four methods put the way from the gaseous precursor to the film too far uphill, by a mean 1.6 to 1.9 eV a molecule (47% to 57% of the mean size). Their spread doesn't show this error, and how it's shared among the steps is unknown.", "That check is of clean faces. Among spectators only two values were checked, water's binding among O on Ru and CO's barrier to burning among O on Rh (with 0.44 of a layer, against the measured 0.5), and the mean absolute error was 0.18 eV (20% of the mean size) in rev-vdW-DF2, 0.33 (37%) in r²SCAN+rVV10, 0.18 (21%) in optB88-vdW and 0.27 (30%) in RPBE. These are too few for a pass.", "A lower arrangement may exist. A fragment that is no step's reactant has seldom had such a start.", "Of 161 random states and tops on covered faces, a search twice as long from another seed found one lower by over 0.1 eV for 29 (18%), by 1.12 eV at most, and only a higher one for 25. It found one for 1 of the 2 that had none.", "In 14 random cases with no spin in the narrower cells, VASP's r²SCAN+rVV10 gave the saddles' heights over their two ends within 0.008 eV of this program's on average (1.0% of their mean size), and 0.04 eV at worst."], "search": "The learned potential PET-MAD relaxed 56 starts, and then 32 changes to the lowest. The starts brought the free molecule down onto the layer or into a hole in it, or took its poses from the clean face, so a lower form may lie behind a barrier. One more had DFT's state on the clean face, held while the spectators settled. Some were set aside, as it broke up (21 starts). Another learned potential relaxed the lowest again. DFT relaxed 7 of the proposed structures. The given state is from one that was taken from the path of a step.", "reaction": "Ir(CH2CHCH2)(CO)3(g) → Ir(CH2CHCH2)(CO)3*", "its_energy_eV": {"covered": {"rev-vdW-DF2": -3.1, "r²SCAN+rVV10": -3.69, "optB88-vdW": -3.0, "RPBE": -1.11, "range": "2.58 eV, 95% of their mean size (0.69 eV without RPBE)", "signs": "agree"}, "clean": {"rev-vdW-DF2": -4.56, "r²SCAN+rVV10": -5.27, "optB88-vdW": -4.42, "RPBE": -2.2}}, "rise_from_the_clean_face_eV": {"rev-vdW-DF2": 1.46, "r²SCAN+rVV10": 1.58, "optB88-vdW": 1.42, "RPBE": 1.09, "range": "0.49 eV, 35% of their mean size (0.16 eV without RPBE)", "signs": "agree"}, "entrance": "PET-MAD pressed the molecule through the layer onto the slab and lifted it off in several ways, and DFT relaxed only the highest point of the lowest one or two, with the height of its centre held and springs that keep its bonds from stretching far, which can raise it. A point whose layer then moved by over 0.8 Å is passed over, so the easiest way in may be lower. It lay 3.6 Å from the slab, and at -0.34 eV against the free molecule in rev-vdW-DF2. So no clear barrier over the gas was seen, but the potential may hide one further in.", "in_rev-vdW-DF2": {"bonded": "Ir to 3 Ir; C to 1 Ir (×4)", "bonded_on_the_clean_face": "Ir to 4 Ir; C to 2 Ir; C to 1 Ir (×4)", "bonds_to_the_slab_Å": {"Ir1–Ir(s)": [2.65, 2.74, 2.87], "C2–Ir(s)": [2.14], "C5–Ir(s)": [2.18], "C10–Ir(s)": [1.97], "C14–Ir(s)": [1.99]}, "own_bonds_Å": {"C2–C5": 1.48, "Ir1–C7": 2.12, "C5–C7": 1.49, "Ir1–C10": 2.17, "C10–O11": 1.18, "Ir1–C12": 1.88, "C12–O13": 1.15, "Ir1–C14": 2.05, "C14–O15": 1.18}, "bader_charge_e": -0.29, "bader_charges_e": {"Ir1": 0.44, "C2": -0.12, "C5": -0.08, "C7": -0.1, "C10": 0.83, "O11": -1.08, "C12": 0.98, "O13": -1.09, "C14": 0.82, "O15": -1.08}, "work_function_eV": {"the_layer_alone": 5.71, "with_it": 5.54}, "wavenumbers_cm-1": "34 43 53 58 72 78 97 118 133 203 220 229 325 357 388 411 414 427 434 454 480 490 516 533 586 651 734 885 928 997 1039 1078 1104 1172 1291 1377 1408 1787 1815 2010 2936 2949 2962 3004 3026", "to_the_nearest_spectators_Å": ["C2–H(l) 2.42", "O11–H(l) 2.48", "C14–H(l) 2.62"], "structure_Å": "Ir1 0.00 0.00 2.05; C2 1.38 3.66 1.80; H3 2.22 4.36 1.74; H4 0.71 3.92 2.64; C5 1.78 2.23 1.82; H6 2.83 2.06 1.53; C7 1.32 1.39 2.96; H8 0.79 1.95 3.73; H9 2.12 0.78 3.41; C10 -2.00 -0.26 1.26; O11 -3.00 -0.23 1.89; C12 -0.69 -0.33 3.77; O13 -1.08 -0.53 4.84; C14 1.25 -1.62 2.03; O15 1.68 -2.30 2.89; Ir(s) -1.18 -0.36 -0.53; Ir(s) 1.34 -1.33 0.06; Ir(s) 0.79 1.50 0.02; Ir(s) 0.24 4.07 0.05; H(l) -0.03 5.52 1.13; H(l) -5.15 -1.18 1.09; H(l) 3.09 -0.98 0.28"}, "doubts": ["Some of these results are doubtful; see the notes after them."], "notes_on_the_results": {"doubts": ["In rev-vdW-DF2 4 of 7 starts of Ir(CH2CHCH2)(CO)3* didn't stay as they were. The lowest of those became Ir(CH2CHCH2)(CO)2* + CO*, 0.32 eV below the given state, which may be short-lived.", "On PET-MAD 21 of 56 starts of Ir(CH2CHCH2)(CO)3* broke up, so it may split where it reaches the slab, as most of those starts put it in a ready hole in the layer. Its state is only the lowest that stayed whole.", "In rev-vdW-DF2 2 of 6 starts of Ir(CH2CHCH2)(CO)3* on the clean face didn't stay as they were. The lowest of those became Ir(CH2CHCH2)(CO)* + 2 CO*, 1.50 eV below the given state, which may be short-lived.", "On PET-MAD 45 of 112 starts of Ir(CH2CHCH2)(CO)3* on the clean face broke up, so it may split as it lands. Its state is only the lowest that stayed whole."]}, "run_times": ["a search for a fragment's layers with the learned potential PET-MAD (163 atoms): 3,599 s on 16 vCPUs (AMD EPYC).", "anneals by molecular dynamics, and relaxations with a learned potential, and not DFT (130 atoms): 64 s on one shared H100.", "relaxations with a learned potential, and not DFT, 2 runs (130 to 145 atoms): 1 to 2 s each on one shared H100.", "rev-vdW-DF2 relaxation of a slab in our DFT code, 11 runs (130 to 145 atoms): 131 to 1,732 s each on 16 vCPUs (AMD EPYC, Intel Xeon).", "rev-vdW-DF2 single point on a slab in our DFT code, with a search for lower electronic states, 7 runs (130 to 145 atoms): 92 to 2,104 s each on 16 vCPUs (AMD EPYC, Intel Xeon).", "a search for a fragment's poses with the learned potential PET-MAD (135 atoms): 3,996 s on 16 vCPUs (Intel Xeon).", "a search for a fragment's poses among spectators with the learned potential PET-MAD (145 atoms): 2,042 s on 16 vCPUs (Intel Xeon).", "a search for spectators' places around a held fragment with the learned potential PET-MAD (145 atoms): 162 s on 16 vCPUs (AMD EPYC).", "r²SCAN+rVV10 single point on a slab in our DFT code, with a search for lower electronic states, 4 runs (130 to 145 atoms): 235 to 460 s each on 16 vCPUs (AMD EPYC, Intel Xeon).", "optB88-vdW single point on a slab in our DFT code, with a search for lower electronic states, 4 runs (130 to 145 atoms): 80 to 179 s each on 16 vCPUs (AMD EPYC, Intel Xeon).", "RPBE single point on a slab in our DFT code, with a search for lower electronic states, 4 runs (130 to 145 atoms): 65 to 89 s each on 16 vCPUs (AMD EPYC).", "rev-vdW-DF2 force constants of an adsorbate by finite differences in our DFT code, 3 runs (145 atoms): 1,278 to 1,751 s each on 16 vCPUs (AMD EPYC).", "rev-vdW-DF2 relaxation with a molecule's height held in our DFT code, with the learned potential PET-MAD choosing the steps, 2 runs (145 atoms): 536 to 999 s each on 16 vCPUs (AMD EPYC)."]}